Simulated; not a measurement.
{"formula": "Li2FeSiO4", "space_group": "Pnma", "property": "magnetic ground state among collinear orders", "method": {"name": "r²SCAN+U (U = 2.5 eV on Fe)", "program": "dft", "known_error": "On oxides and halides with a U in our tests, it told rightly whether a magnet has a net moment or is an antiferromagnet in 158 of 184, missed measured ordered moments by 0.3 μB on average, and gave an order to 10 of 11 that really have none. Its competing phases and elements may have used any of our builds. Put on one zero, their energies agreed within 0.13 meV per atom in nine of ten, but about one magnetic run in fifty ended in another state."}, "notes": ["The moments are spins alone, and a site's is that within a sphere whose radius is about 0.4 of its atom's shortest bond.", "A label such as O1 counts that element's sites, in the structure's order.", "In our tests on oxides, the gap in r²SCAN with a U missed measured ones by 0.5 eV on average, and was about as often too wide as too narrow."], "caution": "Some of these results are doubtful; see the notes after them.", "structure": {"cell": {"a": 10.585, "b": 6.304, "c": 5.025}, "sites": [["Li", "8d", 0.169, 0.0056, 0.2085], ["Fe", "4c", 0.4167, 0.25, 0.2978], ["Si", "4c", 0.0836, 0.25, 0.6955], ["O", "4c", 0.0912, 0.25, 0.3699], ["O", "4c", 0.435, 0.25, 0.7179], ["O", "8d", 0.1561, 0.0389, 0.8092]], "relaxed_in": "r²SCAN+U (U = 2.5 eV on Fe)", "starting_structure": "a calculated one from the Materials Project"}, "values": {"magnetic_order": "antiferromagnetic", "kind_of_order_is_decided_in_this_method": true, "net_moment_μB_per_formula_unit": 0.0, "site_moments_μB": {"Fe": [3.33, -3.33], "O1": [0.03, -0.03], "O3": [0.04, -0.04]}, "list_of_orders": [{"order": "the ground state's order (spins opposed in half of the Fe–Fe pairs at 4.14 Å, half at 4.69 Å, all at 5.02 Å, all at 5.31 Å and half at 5.36 Å)", "energy_meV_per_magnetic_atom": -6.7}, {"order": "spins opposed in half of the Fe–Fe pairs at 4.14 Å, half at 4.69 Å, all at 5.02 Å, half at 5.31 Å and half at 5.36 Å", "energy_meV_per_magnetic_atom": -6.6}, {"order": "spins opposed in half of the Fe–Fe pairs at 4.14 Å, half at 4.69 Å, all at 5.02 Å, none at 5.31 Å and half at 5.36 Å", "energy_meV_per_magnetic_atom": -6.5}, {"order": "spins opposed in none of the Fe–Fe pairs at 4.14 Å, all at 4.69 Å, all at 5.02 Å, half at 5.31 Å and half at 5.36 Å", "energy_meV_per_magnetic_atom": -6.4}, {"order": "spins opposed in all of the Fe–Fe pairs at 4.14 Å, none at 4.69 Å, all at 5.02 Å, half at 5.31 Å and half at 5.36 Å", "energy_meV_per_magnetic_atom": -5.2}, {"order": "parallel spins", "energy_meV_per_magnetic_atom": 0}]}, "ground_state": {"method": "r²SCAN+U", "program": "dft", "energy_above_hull_meV_per_atom": 6}, "notes_on_the_results": {"notes": ["By their coarse meshes of k-points, the list's energies can be several meV off.", "The crystal lies 6 meV per atom above another structure of this formula, one from the Materials Project in space group Pnma too but with its atoms arranged differently.", "The lowest calculated mixture of competing phases rests on the fitted energy of Fe, with which that metal's compounds are usually off by 0.1 eV for each of its atoms, and seldom by over 0.3. Alloys and other metal-rich compounds of Fe are left out in r²SCAN+U, and one of them might lower the mixture.", "Spins are opposed in half of the Fe–Fe pairs at 4.14 Å and in half at 4.69 Å.", "This is the lowest state found from 14 collinear starts. The list's distances and energies, per Fe, are from rougher runs with fewer k-points, on the structure relaxed from parallel spins. With the full k-points, and relaxed only where that promised a gain, this state lies 6.7 meV per Fe below parallel spins. Relaxing this order promised next to no gain, so its structure is the one to which the parallel start relaxed. The list leaves out further states, from −1.8 up.", "The electrons with a U may settle in several states, and this is the lowest that a search found in this cell."]}}